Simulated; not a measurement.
{"formula": "Ba3InAlSn2", "space_group": "Imm2", "property": "electric field gradients and quadrupole couplings", "method": {"name": "r²SCAN", "program": "dft", "known_error": "In our tests on 74 crystals, 83 quadrupole couplings of various elements lay typically 10% from the measured ones, and within 25% four times in five, though small ones can be far off."}, "notes": ["The gradients are for atoms at rest. Vzz is the tensor's principal value of largest size. A coupling is the size of eQVzz/h, for the isotope's tabulated quadrupole moment Q (Stone, IAEA, INDC(NDS)-0833, 2021). A site's number counts its element's sites in the structure's order.", "Spin–orbit coupling is left out, which can move the gradients at and beside In and Sn. In our tests it moved some heavy elements' by next to nothing, and Bi's in Bi₂Se₃ by over half."], "caution": "Some of these results are doubtful; see the notes after them.", "structure": {"cell": {"a": 4.683, "b": 5.29, "c": 21.038}, "sites": [["Ba", "2a", 0, 0, 0], ["Ba", "2a", 0, 0, 0.3649], ["Ba", "2b", 0, 0.5, 0.6811], ["In", "2b", 0, 0.5, 0.2425], ["Al", "2b", 0, 0.5, 0.1167], ["Sn", "2a", 0, 0, 0.5454], ["Sn", "2a", 0, 0, 0.823]], "relaxed_in": "r²SCAN", "starting_structure": "a calculated one from the Open Quantum Materials Database"}, "values": {"sites": {"Ba1": {"Vzz_1e21_V_per_m2": 0.62, "asymmetry": 0.48, "isotope": "137Ba", "quadrupole_coupling_size_MHz": 3.55, "highest_NQR_line_MHz": 1.84}, "Ba2": {"Vzz_1e21_V_per_m2": 2.0, "asymmetry": 0.87, "isotope": "137Ba", "quadrupole_coupling_size_MHz": 11.4, "highest_NQR_line_MHz": 6.4}, "Ba3": {"Vzz_1e21_V_per_m2": -3.64, "asymmetry": 0.92, "isotope": "137Ba", "quadrupole_coupling_size_MHz": 20.8, "highest_NQR_line_MHz": 11.7}, "In": {"Vzz_1e21_V_per_m2": -7.02, "asymmetry": 0.03, "isotope": "115In", "quadrupole_coupling_size_MHz": 131, "highest_NQR_line_MHz": 21.8}, "Al": {"Vzz_1e21_V_per_m2": -0.81, "asymmetry": 0.16, "Vzz_axis": "along c (towards a neighbouring In)", "isotope": "27Al", "quadrupole_coupling_size_MHz": 2.89, "highest_NQR_line_MHz": 0.862}, "Sn1": {"Vzz_1e21_V_per_m2": -6.96, "asymmetry": 0.98}, "Sn2": {"Vzz_1e21_V_per_m2": -9.53, "asymmetry": 0.58}}}, "ground_state": {"method": "r²SCAN", "program": "dft", "energy_above_hull_meV_per_atom": 9, "magnetic_order": "none"}, "notes_on_the_results": {"notes": ["By Löwdin's projections, Al's p orbital along the axis of Vzz holds 0.74 electrons, and the two across it 0.74 each on average. These counts move charge from anions to cations, so they compare only between sites with like neighbours, and to about 0.03 electron. In our tests an imbalance of under 0.2 electron followed the gradient poorly.", "At Ba1, Ba2, Ba3, In, Sn1 and Sn2, a coarser mesh of k-points may change the gradient by up to a quarter, or by 0.04 × 10²¹ V/m² where it is small.", "Where the asymmetry is near 1, Vzz's sign and axis say little."]}, "run_times": {"this_property": ["r²SCAN single point with electric field gradients, 2 runs (7 atoms): 18 s (720 k-points) and 33 s (1,600 k-points) on 16 vCPUs (AMD EPYC).", "r²SCAN single point (7 atoms, 392 k-points): 55 s on 4 vCPUs (AMD EPYC).", "Together these used 17 vCPU-minutes."]}}